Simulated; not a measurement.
{"material": "amorphous Ge₈Te₇₈Se₁₄", "nominal_atomic_percent": {"Ge": 8.0, "Se": 14.0, "Te": 78.0}, "how_its_cells_were_made": "A learned potential (a NEP) cooled 6 melts of about 100 atoms (starting temperature 1200 K) at 0.7 to 2.1 K/ps, under 0.3 GPa, and another, PET-MAD, annealed them. VASP, in r²SCAN+rVV10 without spin, then relaxed each glass's atoms and volume at 0 K. The melts were cooled under a load, which was chosen to bring six trial glasses near their measured densities. So fast a quench leaves more disorder than a real glass has, and the composition may really crystallise or unmix.", "cells": 6, "density": {"method": "The volume that VASP's r²SCAN+rVV10 gave after the learned potential's quench.", "known_error": "It was about 4% under the measured density in 32 chalcogenide glasses and films.", "g_per_cm3": 5.51}, "thermal_conductivity": {"method": "Calculated by the harmonic theory of Allen and Feldman, in r²SCAN+rVV10 without spin, by our plane-wave PAW DFT code. That relaxed each cell's atoms again at its volume, to 0.003 eV/Å, and found its force constants by perturbation theory, at 300 eV and Γ. They were interpolated to 4×4×4 wavevectors, with the long-ranged forces of the Born charges. Those forces are left out in cells 1, 3, 4, 5 and 6, where the filled and empty levels at that k-point, which may be a defect's, lie within 0.5 eV, and the levels there are smeared by 0.05 eV. A mode's diffusivity sums its couplings to the others by the heat flux, and we gave that sum's delta function a Gaussian's standard deviation of 0.26 to 0.27 meV, which is four spacings of the lower half of the modes. The modes have Bose–Einstein statistics, and the structure is frozen at every temperature. Anharmonicity, the long free paths of sound waves, any electrons' heat and a film's interfaces are left out.", "known_error": "It usually reads low, and it failed its check on changes. For about 35 chalcogenide glasses and films at room temperature, it gave a median of about 0.75 of the measured value, and 0.6 to 1.15 for eight in ten. Most bulk selenides read about 0.7, as did Ge₂Sb₂Te₅, the best-measured film, while one laboratory's films and two Te-rich glasses mostly read high. It followed the changes among bulk Ge–Ga–Se glasses, but among like tellurides it did worse than assuming none. Other temperatures are unchecked, and many such glasses soften or crystallise below 600 K.", "numerical_tests": "In tests on about ten chalcogenide cells, another k-point moved the value at 300 K by up to 4%, and the recommended 500 eV by about 1% at most. Leaving out the Born charges' forces lowered it by 2 to 6%. VASP's force constants, with our own sum, gave 7% more in one cell. Twice the atoms moved GeSe₂'s by −1 ± 3%.", "cautions": ["Some of these results are doubtful; see the notes after them."], "at_300_k_w_per_m_k": 0.139, "its_standard_error_over_the_cells": 0.003, "by_cell_at_300_k_w_per_m_k": {"1": 0.142, "2": 0.127, "3": 0.137, "4": 0.148, "5": 0.143, "6": 0.138}, "thermal_diffusivity_at_300_k_mm2_per_s": 0.121, "by_temperature_w_per_m_k": {"100 K": 0.132, "150 K": 0.136, "200 K": 0.138, "250 K": 0.139, "300 K": 0.139, "400 K": 0.14, "500 K": 0.14, "600 K": 0.14}, "notes_on_the_results": {"cautions": ["In cells 1 and 4, some interpolated modes away from Γ are imaginary, and are left out."]}}, "minimum_thermal_conductivity": {"method": "Cahill and Pohl's formula, for comparison, with the speeds of sound from Voigt's averages of VASP's r²SCAN+rVV10 elastic constants. For those a learned potential proposed how the ions follow a strain.", "known_error": "It reads high. For about 35 chalcogenides, the value at 300 K was a median 1.3 times the measured one, and 1.1 to 2.1 for eight in ten. Such cells' Young's moduli average about 14% under the measured ones, so the speeds are probably a little low.", "longitudinal_and_transverse_speeds_km_per_s": [2.21, 1.2], "at_300_k_w_per_m_k": 0.24, "at_high_temperature_w_per_m_k": 0.24}, "thermodynamics": {"method": "Our harmonic sums over the same r²SCAN+rVV10 modes of our DFT code, at constant volume.", "known_error": "They weren't checked against measurements. They leave out anharmonicity, expansion, the glass transition and the configurational entropy.", "heat_capacity_j_per_g_k": {"100 K": 0.176, "150 K": 0.195, "200 K": 0.202, "250 K": 0.206, "300 K": 0.209, "400 K": 0.211, "500 K": 0.212, "600 K": 0.213}, "vibrational_entropy_at_300_k_j_per_k_and_mole_of_atoms": 49.7, "zero_point_energy_mev_per_atom": 18.3}, "vibrations": {"method": "Our sums over the same harmonic r²SCAN+rVV10 modes and Allen–Feldman diffusivities of our DFT code, with the cells pooled. A participation ratio is 1 where all atoms share a mode's energy equally.", "known_error": "They weren't checked against measurements. In four cells of various glasses, VASP's wavenumbers agreed within about 5 cm⁻¹ (root mean square). So small a cell describes the lowest band poorly, and overstates a localised mode's participation ratio.", "columns": ["per cent of the modes", "their mean diffusivity in mm²/s", "per cent of the conductivity at 300 K", "their mean participation ratio at Γ", "per cent of the infrared intensity at Γ, by the Born charges of cell 2"], "by_wavenumber_per_cm": {"0 to 20": [4.1, 0.424, 14.6, 0.42, 0.8], "20 to 40": [13.3, 0.259, 29.2, 0.49, 7.0], "40 to 60": [16.2, 0.182, 24.9, 0.47, 6.4], "60 to 80": [15.8, 0.123, 16.3, 0.43, 12.0], "80 to 100": [11.7, 0.077, 7.5, 0.33, 14.3], "100 to 120": [6.7, 0.044, 2.5, 0.19, 10.9], "120 to 140": [6.5, 0.04, 2.2, 0.16, 12.2], "140 to 160": [8.0, 0.027, 1.8, 0.15, 7.6], "160 to 180": [7.5, 0.015, 0.9, 0.11, 4.8], "180 to 200": [1.7, 0.004, 0.0, 0.05, 2.2], "200 to 220": [2.1, 0.002, 0.0, 0.03, 4.9], "220 to 240": [1.8, 0.002, 0.0, 0.03, 5.7], "240 to 260": [1.6, 0.003, 0.0, 0.05, 3.3], "260 to 280": [1.9, 0.003, 0.0, 0.05, 5.8], "280 to 300": [0.9, 0.001, 0.0, 0.04, 1.5], "300 to 320": [0.1, 0.0, 0.0, 0.04, 0.4]}}, "notes_on_the_results": {"remarks": ["1 of the 6 melts showed Bragg peaks at first, and ended amorphous only when cooled again, faster."]}, "run_times": ["r²SCAN+rVV10 relaxation, perturbation theory and Allen–Feldman sums in our DFT code, 5 runs (100 atoms): 3,048 to 3,821 s each on 16 vCPUs (AMD EPYC).", "r²SCAN+rVV10 relaxation, perturbation theory with a field and Allen–Feldman sums in our DFT code (100 atoms): 3,866 s on 16 vCPUs (AMD EPYC)."]}